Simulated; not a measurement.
{"formula": "Sc4CoCu2", "space_group": "Cmmm", "property": "magnetic ground state among collinear orders", "method": {"name": "r²SCAN", "program": "dft", "known_error": "On metals of V to Ni other than oxides and halides in our tests, it told rightly whether a magnet has a net moment or is an antiferromagnet in 82 of 96, made strong magnets' net moments 14% too large on average, and gave moments to 13 of 22 that have no magnetic order. Its competing phases and elements may have used any of our builds. Put on one zero, their energies agreed within 0.13 meV per atom in nine of ten, but about one magnetic run in fifty ended in another state."}, "notes": ["The moments are spins alone, and a site's is that within a sphere whose radius is about 0.4 of its atom's shortest bond.", "r²SCAN puts the magnetic metals Cr, Fe and Co too low in energy beside many of their compounds, so one that has been made can seem unstable, most of all where that element is among its competing phases.", "Plain r²SCAN's moments in the antiferromagnetic metals that we tested were about right where the measured ones are large, but 1 to 2 μB too high where those are about 2 μB or less. Plain r²SCAN also gives moments, small or large, to many metals that have no magnetic order."], "caution": "Some of these results are doubtful; see the notes after them.", "values": {"magnetic_order": "antiferromagnetic", "kind_of_order_is_decided_in_this_method": true, "net_moment_μB_per_formula_unit": 0.0, "site_moments_μB": {"Co": [1.17, -1.17]}, "list_of_orders": [{"order": "the ground state's order (spins opposed in all of the Co–Co pairs at 4.42 Å and all at 5.55 Å)", "energy_meV_per_magnetic_atom": -32}, {"order": "parallel spins on Co", "energy_meV_per_magnetic_atom": 0}, {"order": "spins opposed in none of the Co–Co pairs at 4.42 Å and half at 5.55 Å", "energy_meV_per_magnetic_atom": 28}, {"order": "spins opposed in all of the Co–Co pairs at 4.42 Å and half at 5.55 Å", "energy_meV_per_magnetic_atom": 37}]}, "structure": {"cell": {"a": 6.426, "b": 9.056, "c": 4.426}, "sites": [["Sc", "4e", 0.25, 0.25, 0], ["Sc", "4h", 0.2506, 0, 0.5], ["Co", "2a", 0, 0, 0], ["Cu", "4j", 0, 0.2333, 0.5]], "relaxed_in": "r²SCAN", "starting_structure": "a calculated one from the Alexandria database"}, "ground_state": {"method": "r²SCAN", "program": "dft", "energy_above_hull_meV_per_atom": 91}, "notes_on_the_results": {"notes": ["By their coarse meshes of k-points, the list's energies can be several meV off.", "Spins are opposed in all of the Co–Co pairs at 4.43 Å and in all at 5.55 Å.", "This is the lowest state found from seven collinear starts. The list's distances and energies, per Co, are from rougher runs with fewer k-points, on the structure relaxed from parallel spins. With the two compared states relaxed and with the full k-points, this state lies 33 meV per Co below the state whose large Co spins are parallel. The list leaves out further states, from +39 up."]}}